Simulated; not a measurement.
{"formula": "Mg3Ti3In2", "space_group": "Amm2", "property": "magnetic ordering temperature, exchange couplings and magnons", "method": {"name": "r²SCAN linear response, with a classical Monte Carlo", "program": "The DFT code and UppASD 6.0.2"}, "notes": ["The spins are turned slightly, with all the electrons free to relax, and the energy is mapped on E = −Σ J e·e over pairs of unit vectors, so a positive J favours parallel spins.", "The model leaves out anisotropy, which can hold a collinear order against a small gain.", "The Curie–Weiss temperature is much rougher than an ordering temperature, and can have the wrong sign where couplings compete.", "A coupling's neighbours are the number of such pairs that an atom of its first site has, on average.", "An element's sites are numbered as they come in the structure.", "The remaining notes are on the crystal's structure and ground state.", "r²SCAN can give a metal moments that are too large, or that the real one lacks, and can choose the wrong order."], "caution": "Some of these results are doubtful; see the notes after them.", "values": {"curie_temperature_K": null, "mean_field_temperature_K": null, "curie_weiss_temperature_K": 522, "model_keeps_the_order": false, "magnon_bandwidth_meV": null, "mean_spins_with_what_they_induce_μB": {"Ti1": 1.64, "Ti2": 1.35}, "chief_couplings": [{"pair": "Ti1–Ti2", "distance_Å": 2.97, "neighbours": 4, "J_meV": 33.2}, {"pair": "Ti1–Ti2", "distance_Å": 5.5, "neighbours": 4, "J_meV": 10.5}, {"pair": "Ti2–Ti2", "distance_Å": 3.02, "neighbours": 1, "J_meV": 45.4}, {"pair": "Ti2–Ti2", "distance_Å": 3.22, "neighbours": 1, "J_meV": -27.9}, {"pair": "Ti2–Ti2", "distance_Å": 4.88, "neighbours": 2, "J_meV": 6.0}, {"pair": "Ti2–Ti2", "distance_Å": 5.21, "neighbours": 2, "J_meV": 6.5}, {"pair": "Ti1–Ti1", "distance_Å": 4.88, "neighbours": 2, "J_meV": 11.8}]}, "structure": {"cell": {"a": 4.884, "b": 6.239, "c": 10.417}, "sites": [["Mg", "2a", 0, 0, 0], ["Mg", "4e", 0.5, 0.2438, 0.445], ["Ti", "2b", 0.5, 0, 0.7063], ["Ti", "4d", 0, 0.2581, 0.7557], ["In", "2a", 0, 0, 0.5179], ["In", "2b", 0.5, 0, 0.1967]], "relaxed_in": "r²SCAN", "starting_structure": "a calculated one from the Open Quantum Materials Database"}, "ground_state": {"method": "r²SCAN", "program": "dft", "energy_above_hull_meV_per_atom": 48, "magnetic_order": "ferromagnetic"}, "notes_on_the_results": {"notes": ["In this calculation it is a metal.", "All of one atom's couplings add up to: Ti1 +172, Ti2 +112 meV. The model fades them out between 12 and 24 Å, and each sum is of the faded ones, though the chief couplings are given whole.", "Cooled in UppASD, the model ends in a spiral with a period of about 31 Å, 2.2 meV per spin below this order. That gain is 3.2% of the cooled state's energy. In that state the Ti1–Ti2 pairs at 2.97 Å that are parallel in this order have a mean cosine of +0.82, and the Ti2–Ti2 pairs at 3.22 Å that are parallel in this order have a mean cosine of +0.33.", "In a classical Monte Carlo (UppASD) the cooled state orders at 277 K, against 533 K in mean field. Since that state isn't the collinear order that was calculated, neither of its temperatures is given as a value. Couplings from small turns may not hold so far from the calculated order, so they suggest only that turning some spins would lower it.", "The response is on a k-mesh of 640 points, with a smearing of 0.1 eV.", "A metal's distant couplings converge slowly. In our test on 142 metals of up to 16 atoms, by the force theorem, a k-mesh 1.5 times as fine, with the couplings faded out by 36 Å, changed the mean-field temperature by a median 1%. It changed those stiffnesses and magnon speeds that we would give as values by a median 3%, and one in ten by over 14%, and it reversed the order's stability against small turns in 9 of the metals."]}, "run_times": {"this_property": ["r²SCAN single point (8 atoms, 90 k-points, spin-polarised, light settings): 37 s on 4 vCPUs (Intel Xeon).", "r²SCAN single point with exchange couplings (8 atoms, 640 k-points, spin-polarised): 6.4 min on 16 vCPUs (Intel Xeon).", "UppASD, classical Heisenberg Monte Carlo temperature scan with the model's ground state (3 spins and 1,641 couplings per cell, supercells of some thousands of spins): 7.2 min on 4 vCPUs (AMD EPYC).", "Together these used 2.2 vCPU-hours."]}}